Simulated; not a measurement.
{"formula": "AlN", "space_group": "P6_3mc", "property": "a dopant's or impurity's charge states, levels and formation energy", "of": {"defect": "interstitial Li"}, "series": ["Guests between the atoms in AlN (P6_3mc)", "Li between the atoms in different crystals"], "results": {"r²SCAN": {"method": {"name": "r²SCAN supercell at one k-point, searched from several starting structures in PBEsol, corrected for its size, and set against HSE06's band edges, with the energies of the states that are stable or nearly so from a larger supercell of 156 atoms", "program": "VASP 6.6.1 for the supercells and the alignment of the band edges, and our DFT code for the host's permittivities, gap in HSE06 and competing phases, with our own scripts for the search, the relaxations and the size correction", "known_error": "As it's run here, against 10 measured levels of interstitials (all in Si or Ge), this method was 0.08 eV off on average, or 7% of the gap (18% at worst), where guessing mid-gap is 27% off. Any that it didn't find in the gap (2) count as at its edge. That passed our mark. The tests of the method as it's run here weren't blind: the calculation, and our rules for which values count, were refined after results on those cases had been seen, though nothing was fitted to them. Formation energies were checked only for 8 interstitial 3d metals in Si, and were 0.43 eV (16%) from measured ones on average, and mostly too low.", "formation_energies": "They are VASP's, all lowered by 0.02 eV, which is our DFT code's difference from it on single points at a charge of +1, each with its own elements. That is because VASP's PAW files here are lighter."}, "values": {"host_band_gap_in_HSE06_eV": 5.6, "stable_charges": [1, 0], "further_charges_may_be_stable": true, "transition_levels": [{"charges": "+1/0", "above_valence_band_eV": null, "below_conduction_band_eV": null}], "formation_energy_with_fermi_level_at_valence_band_top_eV": {"+1": -1.47, "0": null, "-1": 10.36}, "formation_energy_with_fermi_level_in_mid_gap_eV": 1.33, "growth_for_these_energies": {"favours_the_defect": "most", "chemical_potentials_from_elements_at_0_K_eV": {"Li": 0.0}, "in_equilibrium_with": ["elemental Li"]}, "unpaired_electrons": {"+1": 0, "0": 1}}, "bader_charges": {"method": "Bader's partition of r²SCAN's density in our DFT code, on VASP's structures and spins, in units of e. They are usually much smaller than formal charges.", "by_the_cell's_charge": {"+1": {"guest": 0.84, "nearest_neighbours": [{"element": "Al", "count": 3, "mean_charge": 2.49, "in_the_perfect_crystal": 2.5}, {"element": "N", "count": 3, "mean_charge": -2.5, "in_the_perfect_crystal": -2.5}]}}}, "second_code": {"method": "Our DFT code repeated the stable states in r²SCAN as single points on VASP's structures and spins, with its own PAW files and its own energies of the elements. It then searched each for a lower electronic state, with the spin free and the atoms held. The structures, the band edges, any change in a larger supercell and any hydrogen-like estimate are taken from the first calculation, so those aren't checked. For a localised carrier only the closed shell at its structure was repeated, since its energy is taken from that.", "formation_energy_from_the_elements_in_mid_gap": {"VASP_eV": 1.35, "dft_eV": 1.33, "difference_as_percent": -1.6}, "search_by_charge": {"+1": "It found no state more than 0.05 eV lower."}}}, "HSE06": {"method": {"name": "HSE06 supercell at one k-point, with the atoms relaxed from where r²SCAN left them after a search in PBEsol, and corrected for its size, with r²SCAN's changes of energy in a larger supercell of 156 atoms", "program": "Our DFT code, after the semilocal runs in VASP 6.6.1, with our own scripts for the search, the relaxations and the size correction", "known_error": "As it's run here, against 9 measured levels of interstitials (all in Si or Ge), this method was 0.13 eV off on average, or 12% of the gap (28% at worst), where guessing mid-gap is 26% off. Any that it didn't find in the gap (2) count as at its edge. That missed our pass mark, since it lacked over a fifth of the levels. It gave no value for 1 more. The tests of the method as it's run here weren't blind: the calculation, and our rules for which values count, were refined after results on those cases had been seen, though nothing was fitted to them."}, "values": {"host_band_gap_eV": 5.6, "stable_charges": [1, 0], "further_charges_may_be_stable": true, "transition_levels": [{"charges": "+1/0", "rests_on": "a hydrogen-like model with r²SCAN's band mass", "above_valence_band_eV": 5.53, "below_conduction_band_eV": 0.06, "kind": "shallow donor"}]}}, "DD-RSH-CAM": {"method": {"name": "DD-RSH-CAM supercell at one k-point, with the atoms relaxed from where r²SCAN left them after a search in PBEsol, and corrected for its size, with r²SCAN's changes of energy in a larger supercell of 156 atoms", "program": "Our DFT code, after the semilocal runs in VASP 6.6.1, with our own scripts for the search, the relaxations and the size correction", "known_error": "As it's run here, against 9 measured levels of interstitials (all in Si or Ge), this method was 0.23 eV off on average, or 20% of the gap (54% at worst), and mostly too high, where guessing mid-gap is 26% off. Any that it didn't find in the gap (2) count as at its edge. That missed our pass mark, since it lacked over a fifth of the levels. It gave no value for 1 more. The tests of the method as it's run here weren't blind: the calculation, and our rules for which values count, were refined after results on those cases had been seen, though nothing was fitted to them."}, "values": {"host_band_gap_eV": 6.4, "stable_charges": [1, 0], "further_charges_may_be_stable": true, "transition_levels": [{"charges": "+1/0", "rests_on": "a hydrogen-like model with r²SCAN's band mass", "above_valence_band_eV": 6.33, "below_conduction_band_eV": 0.06, "kind": "shallow donor"}]}}}, "agreement": "The functionals r²SCAN, HSE06 and DD-RSH-CAM agree that this defect can turn positive (a donor level), and that it is stable at a charge of +1 and 0. A level counts here however deep it is, and needn't dope the crystal. Further charges may be stable in each. The one level that can be compared is (+1/0): HSE06 and DD-RSH-CAM make it shallow by the same hydrogen-like model, and differ by under 1% of the gap. Levels that aren't settled in r²SCAN are left out of this comparison, and may differ more. These results aren't independent: the hybrids start from r²SCAN's structures and spins, or from each other's, and try no other charge, and r²SCAN takes HSE06's band edges.", "formation_energy_from_the_elements_in_mid_gap": {"about": "The guest comes from its element at 0 K, and any atom that it replaces returns to its own, so no compound limits their chemical potentials. The Fermi level is in the middle of HSE06's gap, and each method has its own lowest charge there. The elements have r²SCAN's structures and magnetic orders in each method, but for weak moments and moves worth under 0.05 eV, and any change that r²SCAN found in a larger supercell is added in each. Unless it's noted otherwise, the r²SCAN and rev-vdW-DF2 values are VASP's, shifted by our DFT code's difference from it on single points in r²SCAN. The HSE06 value comes from the same code and supercells as its levels, with no dispersion forces. The rev-vdW-DF2 value comes from single points in VASP on r²SCAN's structures and spins, at each charge within 0.5 eV of the lowest in r²SCAN. HSE06's and rev-vdW-DF2's formation energies haven't been checked against measurements.", "r²SCAN": {"program": "VASP, shifted towards our DFT code", "charge": 1, "energy_eV": 1.33}, "HSE06": {"program": "our DFT code", "charge": 1, "energy_eV": 1.33, "by_charge_with_fermi_level_at_valence_band_top_eV": {"+1": -1.46}}, "rev-vdW-DF2": {"program": "VASP, shifted towards our DFT code", "charge": 1, "energy_eV": 1.37}, "agreement": {"on_the_sign": "they agree", "spread_eV": 0.04, "spread_as_percent_of_the_mean_size": 3}}, "explaining_quantities": {"about": "These are for the first supercell, and the charges that came out stable, except those whose energy is only an estimate. Each functional relaxes from the last one's structure, and stops once it's predicted to gain under 8 meV more (16 in r²SCAN, after its first step), so distances may be a few hundredths of an Å off its own minimum, or still the last one's. One k-point can split bonds that should be equal, by as much as 6% for a soft centre in a narrow gap, and so a splitting of that size doesn't show a real distortion. A guest's move off its site may be false too. Orbitals are Kohn–Sham ones at the supercell's one k-point, which misses the band edges, and count from that functional's own valence-band top with no correction for the cell's charge, so they aren't transition levels. The nearest atoms needn't all be bonded.", "host_band_edges_on_r²SCAN's_structure_with_the_mean_potentials_aligned": {"r²SCAN": {"valence_band_top_eV": 0.0, "conduction_band_bottom_eV": 4.91}, "HSE06": {"valence_band_top_eV": -0.65, "conduction_band_bottom_eV": 4.95}}, "host_static_permittivity_in_r²SCAN_principal_values": [7.8, 7.8, 9.2], "r²SCAN": {"moments_and_shares": "within VASP's atomic spheres", "by_charge": {"+1": {"no_atom_moved_in_this_functional": true, "nearest_atoms_Å": {"N": [1.93, 1.94, 1.94, 2.4], "Al": [2.22, 2.23, 2.23, 2.36, 2.37, 2.37]}, "largest_move_of_a_host_atom_Å": 0.14, "the_cell's_moment_μB": 0, "highest_filled_orbital": {"eV": -0.17, "percent_on_the_guest": 0}, "lowest_empty_orbital": {"eV": 5.65, "percent_on_the_guest": 0}}, "0": {"is_settled": false, "nearest_atoms_Å": {"N": [1.83, 1.83, 1.83], "Al": [2.19, 2.19, 2.19, 2.29, 2.29, 2.29]}, "largest_move_of_a_host_atom_Å": 0.14, "percent_of_the_trapped_carrier_on_the_guest": 32}}}, "HSE06": {"moments_and_shares": "Hirshfeld's and Voronoi's, in our DFT code", "by_charge": {"+1": {"nearest_atoms_Å": {"N": [1.93, 1.93, 1.93], "Al": [2.22, 2.22, 2.23, 2.36, 2.36, 2.36]}, "largest_move_of_a_host_atom_Å": 0.13, "the_cell's_moment_μB": 0, "highest_filled_orbital": {"eV": -0.19, "percent_on_the_guest": 0}, "lowest_empty_orbital": {"eV": 6.37, "percent_on_the_guest": 0}}}}, "DD-RSH-CAM": {"moments_and_shares": "Hirshfeld's and Voronoi's, in our DFT code", "by_charge": {"+1": {"nearest_atoms_Å": {"N": [1.93, 1.93, 1.93], "Al": [2.21, 2.22, 2.22, 2.36, 2.36, 2.36]}, "largest_move_of_a_host_atom_Å": 0.13, "the_cell's_moment_μB": 0, "highest_filled_orbital": {"eV": -0.2, "percent_on_the_guest": 0}, "lowest_empty_orbital": {"eV": 7.26, "percent_on_the_guest": 0}}}}}, "structure": {"host": {"relaxed_in": "r²SCAN", "relaxed_by": "our DFT code", "cell": {"a": 3.107, "c": 4.979}, "sites": [["Al", "2b", "1/3", "2/3", 0], ["N", "2b", "1/3", "2/3", 0.3816]], "starting_structure": "a measured one from the Crystallography Open Database"}, "defect_in_r²SCAN": {"supercell_vectors_Å": [[7.768, 2.691, -4.979], [-1.554, 8.072, -4.979], [7.768, 2.691, 4.979]], "the_16_nearest_atoms_from_the_guest_by_charge_Å": {"+1": [["N", 0.0, 1.76, 0.8], ["N", -1.53, -0.88, 0.8], ["N", 1.53, -0.88, 0.8], ["Al", 0.01, 1.9, -1.16], ["Al", -1.64, -0.96, -1.16], ["Al", 1.65, -0.96, -1.16], ["Al", 1.61, 0.92, 1.47], ["Al", 0.0, -1.86, 1.47], ["Al", -1.61, 0.93, 1.47], ["N", -1.52, 0.88, -1.64], ["N", 1.54, 0.88, -1.64], ["N", 0.01, -1.78, -1.64], ["N", 3.12, 1.8, 0.82], ["N", 0.0, -3.6, 0.82], ["N", -3.12, 1.8, 0.83], ["Al", -3.1, 1.78, -1.07]], "0, not settled": [["N", 0.0, 1.77, 0.47], ["N", -1.53, -0.89, 0.47], ["N", 1.54, -0.89, 0.47], ["Al", 0.0, -1.9, 1.1], ["Al", -1.64, 0.95, 1.09], ["Al", 1.65, 0.95, 1.1], ["Al", 0.0, 1.7, -1.53], ["Al", -1.48, -0.85, -1.53], ["Al", 1.47, -0.85, -1.53], ["N", 0.0, -1.89, -2.14], ["N", 1.63, 0.94, -2.14], ["N", -1.64, 0.95, -2.14], ["N", -1.57, 0.91, 2.95], ["N", 1.58, 0.9, 2.96], ["N", 0.01, -1.82, 2.96], ["N", -0.01, -3.62, 0.43]]}}}, "notes": {"on all the methods": ["Charges from +1 to −1 were calculated, in a supercell of 64 atoms whose images lie 9.6 Å apart. There, at one mean-value k-point, away from Γ, VASP relaxed 27 defect structures with PBEsol, and then, with r²SCAN, the best at each charge that the defect held. A relaxation stops, often at its first step in the second functional, once it is predicted to gain under 4 meV more in the first or 8 meV in the second (16 after its first step), and that gain is counted. One that runs out of steps may have up to 50 meV left. The size correction (after Kumagai and Oba) uses a static permittivity of 7.8 to 9.2 by axis. Of the structures in PBEsol, 16 began from random places, at charges of +1 and 0, and eight of these came to no usable end. Where PBEsol left other forms near the best there, the lowest few were relaxed in r²SCAN too. Last, two in PBEsol began from the best structure of a nearby charge. That stage, with its finds carried to nearby charges, lowered the first supercell's own state by 0.09 eV at 0.", "Only its likeliest places and some random ones were calculated, so a lower one may have been missed.", "A guest that takes a host atom's site, and leaves that atom between the others, can count as this defect too, but the search often misses such forms. The values aren't compared with those of the two as separate defects, which may cost less.", "Only the nearest neighbours are listed, so longer bonds may be left out.", "Every value leaves out spin–orbit coupling, which in r²SCAN hardly changes the host's gap.", "The host was relaxed with its symmetry kept. On a coarser k-mesh that both codes took, VASP's gap with the supercell's PAW files differs from our DFT code's in HSE06 by −0.013 eV (−0.2%), and in DD-RSH-CAM by −0.056 eV (−0.9%). The conduction-band bottom is set by our DFT code's gap, so depths below it from VASP's cells would change by as much against VASP's own.", "DD-RSH-CAM's share of exact exchange comes from the electronic permittivity in r²SCAN, and wasn't made self-consistent. Fitted to the screening in the random-phase approximation on r²SCAN's bands, its inverse range is 1.43 Å⁻¹.", "The search can still miss a lower structure. In 91 settled defects of a random sample, twelve further random starting structures at each charge that they held lowered the least energy at some Fermi level by over 0.1 eV in 11, in r²SCAN's first supercell. The median of those falls was 0.4 eV (17% of the gap), and the largest 1.9 eV. Counting unstable charges too, 27 of 424 states fell by over 0.1 eV. This record's values include no such further random structures.", "At a charge of 0, the stage with random starts replaced the search's earlier state, for a gain of under 0.5 eV. That earlier state didn't go on to any larger supercell or hybrid, where it could be the lower. ", "To scale any error here, 0.1 eV is 1.8% of this crystal's gap in HSE06. The tests and other runs of ours that the methods' notes cite mostly used earlier builds of the programs."], "on r²SCAN": ["Aligned by the mean electrostatic potential, HSE06's valence-band top lies 0.65 eV below r²SCAN's, and its conduction-band bottom 0.04 eV above r²SCAN's, whose gap is 4.91 eV with the supercell's settings. Unless it is said below, a deep level stays put while those edges move, so its depth changes by that edge's shift.", "With r²SCAN, VASP also relaxed the states that are stable or nearly so in a larger supercell, of 156 atoms whose images lie 12.3 Å apart, and corrected them likewise. That changed their energies by −0.03 eV at +1, −0.02 eV at 0 and −0.02 eV at 0 with the electron trapped. The results include those changes, while the structures are the first cell's. Any other charge takes the change of the nearest one that was repeated without a trapped carrier. Counting from the valence-band top, the first cell alone gave (+1/0) at 5.44 eV. Not all of that is settled.", "It isn't known whether the defect can turn negative.", "At a charge of +1, it has 3 N at 1.93 Å and 3 Al at 2.23 Å. At a charge of 0 the defect has the localised electron. 32% of its orbital is on one Li, with 33% in all on three N nearby. The Li's 6 bonds to N, of 1.93 to 2.42 Å, change by between −0.11 and +0.46 Å. The Li moves 0.42 Å relative to those neighbours.", "At a charge of −1 it or the atoms near it can rearrange, but the best such structure that was found misses being stable by 0.78 eV where it comes nearest: it has 3 N at 1.83 Å and 3 Al at 2.14 Å.", "These further numbers aren't settled. The distortion that traps the electron costs 1.87 eV, so that its light would peak at 3.58 eV.", "At a charge of 0 the electron is loosely trapped. In our tests such ones came out up to 1.1 eV deeper than in HSE06, so that charge's energy and levels aren't settled.", "These numbers aren't settled, and are only for information. With the Fermi level at the valence-band top, the formation energy came out at 3.99 eV at a charge of 0. A localised carrier's energy is from an orbital of the distorted cell without it, and moves with its band edge from r²SCAN to HSE06. Counted from the valence-band top, the runs put the level (+1/0) at 5.46 eV.", "With the Fermi level less than 1.47 eV above the valence-band top its energy is below zero, so it would form until it had pushed the Fermi level back.", "HSE06 often makes so wide a gap too narrow, by a few tenths of an eV or, in the widest, by over 2 eV, so levels may lie further from one edge or both than is given, and one just inside the true gap may be missed. The edges' error also passes into the formation energies of charged states, and of those with a shallow or localised carrier.", "The chemical potentials rest on energies at 0 K in r²SCAN, by our DFT code, of the elements, the host and any competing phases, each relaxed within its symmetry and searched for lower magnetic states in small cells. Those phases were picked from lists of known and predicted crystals by earlier calculations and learned potentials' estimates, so one may have been missed. Unmeasured cells that seem to be only the host with a little of the guest weren't counted."], "on HSE06": ["Our DFT code then relaxed the perfect cell and four of the defect's structures in HSE06, on the same lattice. The perfect cell's atoms hardly moved. The valence-band top and the gap of 5.60 eV are HSE06's by our DFT code for the crystal's own cell, whose atoms were relaxed likewise, but on a k-mesh and with its symmetry kept. That hardly changed the gap.", "At each structure's end our DFT code searched for a lower electronic state, with the net spin free. The atoms were held in that search, so it can miss a state that is lower only once they have moved. For the states that count it found none more than 0.03 eV lower.", "With r²SCAN, VASP also relaxed the states that are stable or nearly so in a larger supercell, of 156 atoms whose images lie 12.3 Å apart, and corrected them likewise. That changed their energies by −0.03 eV at +1 and −0.02 eV at 0. HSE06 wasn't run in that cell, and its energies at those charges are given the same changes. Any other charge takes the change of the nearest one that was repeated without a trapped carrier. Where its own electron is spread and not trapped, that state takes the change of the one without it.", "As the Fermi level rises through the gap, the defect's charge goes from +1 to 0. (+1/0) is shallow: no deeper state of its electron was found, and a hydrogen-like model with a calculated band mass of 0.31 free-electron masses binds it by roughly 0.063 eV. No negative state was found to be stable in the gap (but no starting structure put a second electron into the first one's distortion).", "Counting from the valence-band top, the study from r²SCAN's energies, in the same gap, has (+1/0) at 5.46 eV. That study's energy at a charge of 0 isn't plain r²SCAN's, whose self-interaction tends to spread a carrier. The trapped electron's energy is taken from its orbital, as calculated in the same structure without that carrier. Not all of that study's levels are settled.", "At a charge of +1, it has 3 N at 1.93 Å and 3 Al at 2.22 Å.", "At a charge of −1 it can rearrange, but the best such structure that was found misses being stable by 0.43 eV where it comes nearest: it has 3 N at 1.82 Å and 3 Al at 2.15 Å.", "The defect's own relaxation in HSE06 gained 0.00 eV at +1, 0.01 eV at 0 and 0.00 eV at −1.", "A shallow level's depth isn't the hybrid's own, since the model takes the mass and permittivity that the study in r²SCAN used. HSE06 often makes so wide a gap too narrow, by a few tenths of an eV or, in the widest, by over 2 eV, so levels may lie further from one edge or both than is given, and one just inside the true gap may be missed."], "on DD-RSH-CAM": ["Our DFT code then relaxed the perfect cell and four of the defect's structures in DD-RSH-CAM, on the same lattice. The perfect cell's atoms hardly moved. The valence-band top and the gap of 6.40 eV are DD-RSH-CAM's by our DFT code for the crystal's own cell, whose atoms were relaxed likewise, but on a k-mesh and with its symmetry kept. That hardly changed the gap. DD-RSH-CAM's share of exact exchange falls from 100% at short range to 24% at long range, which is the inverse of the crystal's electronic permittivity, and is half way between at 0.3 Å.", "At each structure's end our DFT code searched for a lower electronic state, with the net spin free. The atoms were held in that search, so it can miss a state that is lower only once they have moved. For the states that count it found none more than 0.03 eV lower.", "With r²SCAN, VASP also relaxed the states that are stable or nearly so in a larger supercell, of 156 atoms whose images lie 12.3 Å apart, and corrected them likewise. That changed their energies by −0.03 eV at +1 and −0.02 eV at 0. DD-RSH-CAM wasn't run in that cell, and its energies at those charges are given the same changes. Any other charge takes the change of the nearest one that was repeated without a trapped carrier. Where its own electron is spread and not trapped, that state takes the change of the one without it.", "As the Fermi level rises through the gap, the defect's charge goes from +1 to 0. (+1/0) is shallow: no deeper state of its electron was found, and a hydrogen-like model with a calculated band mass of 0.31 free-electron masses binds it by roughly 0.063 eV. No negative state was found to be stable in the gap (but no starting structure put a second electron into the first one's distortion).", "Counting from the valence-band top, the study from r²SCAN's energies, in HSE06's gap of 5.6 eV, has (+1/0) at 5.46 eV. That puts (+1/0) 0.14 eV below HSE06's conduction-band bottom. That study's energy at a charge of 0 isn't plain r²SCAN's, whose self-interaction tends to spread a carrier. The trapped electron's energy is taken from its orbital, as calculated in the same structure without that carrier. Not all of that study's levels are settled.", "At a charge of +1, it has 3 N at 1.93 Å and 3 Al at 2.22 Å.", "At a charge of −1 it can rearrange, but the best such structure that was found misses being stable by 0.10 eV where it comes nearest: it has 3 N at 1.82 Å and 3 Al at 2.15 Å.", "The defect's own relaxation in DD-RSH-CAM gained 0.01 eV at +1, 0.02 eV at 0 and 0.01 eV at −1.", "A shallow level's depth isn't the hybrid's own, since the model takes the mass and permittivity that the study in r²SCAN used."]}, "run_times": ["HSE06 single point, with a search for lower states, in our DFT code (64 atoms): 76 s on 8 vCPUs (AMD EPYC).", "HSE06 relaxation, with a search for lower states, in our DFT code, 5 runs (64 to 65 atoms): 37 to 597 s each on 8 vCPUs (AMD EPYC, Intel Xeon).", "HSE06 band edges of the host in our DFT code, 2 runs (4 atoms): 5 to 7 s each on 16 vCPUs (AMD EPYC, Intel Xeon).", "HSE06 relaxation of the host's own cell in our DFT code (4 atoms): 16 s on 8 vCPUs (Intel Xeon).", "DD-RSH-CAM single point, with a search for lower states, in our DFT code (64 atoms): 127 s on 8 vCPUs (AMD EPYC).", "DD-RSH-CAM relaxation, with a search for lower states, in our DFT code, 5 runs (64 to 65 atoms): 60 to 1,032 s each on 8 vCPUs (AMD EPYC, Intel Xeon).", "DD-RSH-CAM band edges of the host in our DFT code (4 atoms): 6 s on 16 vCPUs (AMD EPYC).", "DD-RSH-CAM relaxation of the host's own cell in our DFT code (4 atoms): 20 s on 8 vCPUs (Intel Xeon).", "HSE06 single point of a reference in our DFT code (1 atoms): 15 s on 8 vCPUs (Intel Xeon).", "r²SCAN single point, with a search for lower states, in our DFT code, 3 runs (64 to 65 atoms): 32 to 38 s each on 8 vCPUs (AMD EPYC).", "r²SCAN single point of a reference in our DFT code (1 atoms): 6 s on 8 vCPUs (Intel Xeon)."]}